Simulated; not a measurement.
{"title": "Co-reactant's ligand exchange, on α-cristobalite SiO₂(101) with 4.9 single silanols per nm²: first InMe₃ binds at O–H and loses Me as CH₄; and in this step H₂O replaces the grafted group's Me with OH, releasing CH₄", "sort": "co-reactant's ligand exchange", "process": "Steps of this sort occur in a co-reactant's half-cycle of atomic layer deposition. These molecules and this surface are one of many combinations that were calculated for comparison, and need not be a working process.", "equation": "O–InMe₂* + H₂O → O–InMe(OH)* + CH₄", "notation": "A star marks what is bound to the surface. The atoms before a grafted atom count the surface's hydrogens that its ligands have taken, and it may be bonded to more. Me is methyl.", "surface": "α-cristobalite SiO₂(101) with 4.9 single silanols per nm², carrying the product of O–H* + InMe₃ → O–InMe₂* + CH₄. Its In atom is bonded to one O and one OH of the face's own", "molecules": ["InMe₃, trimethylindium (TMIn)", "H₂O, water", "CH₄, methane"], "series": [{"series": "on several surfaces: first InMe₃ binds at X–H and loses Me as CH₄; and in this step H₂O replaces the grafted group's Me with OH, releasing CH₄", "what_changes": "the surface", "here": "α-cristobalite SiO₂(101) with 4.9 single silanols per nm²"}, {"series": "on α-cristobalite SiO₂(101) with 4.9 single silanols per nm²: first MMe₃ binds at O–H and loses Me as CH₄; and in this step H₂O replaces the grafted group's Me with OH, releasing CH₄", "what_changes": "the central atom M", "here": "In"}, {"series": "on α-cristobalite SiO₂(101) with 4.9 single silanols per nm²: first InL₃ binds at O–H and loses L as HL; and in this step H₂O replaces the grafted group's L with OH, releasing HL", "what_changes": "the ligand L", "here": "Me"}, {"series": "on α-cristobalite SiO₂(101) with 4.9 single silanols per nm²: first a precursor of In binds at O–H and loses Me as CH₄; and in this step H₂O replaces the grafted group's Me with OH, releasing CH₄", "what_changes": "the rest of the precursor", "here": "InMe₃"}, {"series": "on α-cristobalite SiO₂(101) with 4.9 single silanols per nm²: first InMe₃ binds at O–H and loses Me as CH₄; and in this step HY replaces the grafted group's Me with Y, releasing CH₄", "what_changes": "the molecule HY", "here": "H₂O"}, {"series": "on α-cristobalite SiO₂(101) with 4.9 single silanols per nm²: first InMe₃ binds at O–H and loses Me as CH₄; and in this step H₂O replaces the grafted group's Me with OH, releasing CH₄, with or without a helper, whose own adsorption counts in energies from the gas", "what_changes": "the helping molecule", "here": "none"}, {"series": "on α-cristobalite SiO₂(101) with 4.9 single silanols per nm²: H₂O replaces one Me of grafted InMe₃ after another", "what_changes": "the number of ligands already replaced", "here": 0}], "method": {"slab": "The slab was cut from the bulk crystal, with two sheets of tetrahedra. Its lowest layers are held at the bulk's places, and their cut bonds are capped with H. Its top was annealed with the learned potential PET-MAD-S 1.6, and r²SCAN+rVV10 then chose among several forms. The cell has r²SCAN+rVV10's own lattice constants. For this record DFT relaxed all but the 40 held atoms of the slab's 120 (InSi₃₂C₂H₂₁O₆₄), in a periodic cell of 12.86 by 12.86 Å at 99° (1.63 nm²) that is 25 Å high.", "dft": "Plane-wave PAW DFT in our DFT code, with a cutoff of 540 eV (around which the plane waves fade out), the Γ point alone, Gaussian smearing of 0.01 eV and a dipole correction. Each gas is one molecule in a box, at the same cutoff. Structures were converged on r²SCAN+rVV10's own forces, to 0.03 eV/Å unless a doubt says otherwise, by our optimiser, in which a learned potential only chooses the next point. Each energy is then a single point with a search for lower electronic states, magnetic ones included. The values in HSE06-D3(BJ), rev-vdW-DF2, RPBE and ωB97M-V are such single points on r²SCAN+rVV10's structures, and not those methods' own minima or saddles. RPBE has no dispersion term, so can put a state that dispersion binds, as it does a large adsorbed molecule, far too high.", "search": "Paths were searched with the potential PET-MAD (PET-MAD-S 1.6, learned from r²SCAN without spin), with D3(BJ) added. From 6 choices of reacting atoms it relaxed 198 poses with the bonds half made, tried to climb from 32 of them to saddles, and drove the bonds from 20 other starts, and found 42 paths, repeats included. The choices were of these sorts: at the grafted In, with the molecule's hydrogen going straight to the Me; at the grafted In, with the molecule's proton passed on by an OH bonded to one Si; at the grafted In, with the molecule's proton passed on by an OH bonded to one In and one Si. A second learned potential made 160 further searches for saddles and relaxed 200 poses of the adsorbed gas. 9 of the lowest paths were then tried in DFT. The record gives one that runs downhill from the gas if there is one, and otherwise the lowest, preferring those without side reactions. Each saddle has a negative curvature in DFT, and was followed down on both sides. A lower path, or another reaction altogether, may exist. Any barrier between the gas and the path's start wasn't searched for in DFT.", "clusters": "A value “on a cluster” is the slab's in ωB97M-V, plus the named method's less ωB97M-V's on C2H17InO4Si2, which is cut from each structure around the reacting atoms, with H on its 7 cut bonds. A gas is its own cluster. Those runs are our DFT code's, all-electron and scalar-relativistic, with the functionals in x2c-TZVPPall with added diffuse functions, and with no counterpoise correction. CCSD(T) is on restricted Hartree–Fock orbitals, with a frozen core and frozen natural orbitals, in x2c-TZVPPall, and MP2 adds the step to x2c-QZVPPall with diffuse functions, without extrapolating. Whatever the cluster leaves out, such as most of a molecule's binding by dispersion, stays the hybrid's. As a test of the cut, the change from r²SCAN+rVV10 to ωB97M-V in the barrier differs by 0.04 eV between cluster and slab, or 4% of that value.", "zero_point_terms": "They are harmonic, from the vibrations of 18 atoms at and around the reacting bonds, with all the others held. Each is for r²SCAN+rVV10's own states, and needn't suit a method whose value is between others.", "warnings": "The optimiser's points go through the program's interface for dynamics, which can warn of a trajectory's energy whenever the search jumps to an unrelated structure. A real change of electronic state at a given structure shows against its single point, and is then listed as a doubt."}, "known_errors": ["This sort of step missed our check against measurements. Against 4 measured apparent activation energies, of silanes with silica's OH and of water with Al–CH₃, with zero-point terms added, r²SCAN+rVV10 was off by 0.27 eV on average (31% of their mean size), and too low in 2. On the same structures the error was 0.26 eV (30%) in HSE06-D3(BJ), 0.28 eV (33%) in rev-vdW-DF2, 0.48 eV (56%) in RPBE. Of 5 differences over 0.3 eV between those cases, r²SCAN+rVV10 had the right sign in 3, and was off by 0.45 eV (55%) on average. One reference was measured in supercritical CO₂, and one is our slope through two measured rates. No barrier of a metal precursor, or on a nitride, was checked. As a rough test of energies, one molecule's ligand exchanges in r²SCAN+rVV10 released this share of a whole cycle's measured heat, which includes the film's condensation: 72% for Al₂O₃.", "In 97 random steps of this kind, searched with one potential, a second search with twice the tries found a path more than 0.1 eV lower, or one with no barrier, in 16, where barriers averaged 0.9 eV. Three slower ones hadn't ended, and neither search can find a mechanism that wasn't among its routes.", "On our structures, mostly of non-metals, VASP's single points repeated 133 of r²SCAN+rVV10's barriers to 0.008 eV on average (1% of their mean size), and 159 reaction energies to 0.012 eV (1%). A finer k-mesh moved such values by under 0.01 eV on average (under 1%), and by 0.17 eV at most.", "Energies are electronic ones, extrapolated to no smearing, with no zero-point, thermal or entropy terms and no spin–orbit coupling. They hold for this slab and coverage, and the slab's size wasn't varied for this case."], "reacting_bonds": {"site_and_mechanism": "at the grafted In, with the molecule's proton passed on by an OH bonded to one Si", "bonds_to_form": ["In112–O121", "H122–O105", "H109–C117"], "bonds_to_break": ["O121–H122", "O105–H109", "In112–C117"]}, "outcome": "One saddle was found on the path.", "values": [{"quantity": "barrier", "definition": "The energy of the saddle less that of the adsorbed complex. The path itself starts 0.28 eV above the latter, and no barrier between those two was calculated.", "eV": {"r²SCAN+rVV10": 1.11, "CCSD(T) on a cluster": 1.37, "HSE06-D3(BJ)": 1.27, "rev-vdW-DF2": 1.15, "RPBE": 1.21, "ωB97M-V": 1.3}, "agreement": "The slab's 4 methods with dispersion span 0.19 eV, or 17% of r²SCAN+rVV10's value.", "zero_point_term_to_add_eV": {"r²SCAN+rVV10": -0.14}}, {"quantity": "saddle's energy from the gas", "definition": "The energy of the saddle less that of the reactants apart. It's negative where the saddle lies below the gas's level.", "eV": {"r²SCAN+rVV10": 0.29, "CCSD(T) on a cluster": 0.64, "HSE06-D3(BJ)": 0.49, "rev-vdW-DF2": 0.45, "RPBE": 0.82, "ωB97M-V": 0.57}, "agreement": "The slab's 4 methods with dispersion agree on the sign, and span 0.28 eV, or 97% of r²SCAN+rVV10's value. RPBE, without dispersion, has the same sign as r²SCAN+rVV10.", "zero_point_term_to_add_eV": {"r²SCAN+rVV10": -0.02}}, {"quantity": "reverse barrier", "definition": "The energy of the saddle less that of the path's end.", "eV": {"r²SCAN+rVV10": 1.45, "CCSD(T) on a cluster": 1.72, "HSE06-D3(BJ)": 1.56, "rev-vdW-DF2": 1.49, "RPBE": 1.66, "ωB97M-V": 1.62}, "agreement": "The slab's 4 methods with dispersion span 0.17 eV, or 12% of r²SCAN+rVV10's value.", "zero_point_term_to_add_eV": {"r²SCAN+rVV10": -0.08}}, {"quantity": "adsorption energy", "definition": "The energy of the adsorbed complex less that of the reactants apart. It's negative where the gas binds, before it reacts. Only places near the reacting sites were searched.", "eV": {"r²SCAN+rVV10": -0.81, "CCSD(T) on a cluster": -0.73, "HSE06-D3(BJ)": -0.78, "rev-vdW-DF2": -0.7, "RPBE": -0.39, "ωB97M-V": -0.73}, "agreement": "The slab's 4 methods with dispersion agree on the sign, and span 0.11 eV, or 14% of r²SCAN+rVV10's value. RPBE, without dispersion, has the same sign as r²SCAN+rVV10.", "zero_point_term_to_add_eV": {"r²SCAN+rVV10": 0.12}}, {"quantity": "reaction energy", "definition": "The energy of the products apart less that of the reactants apart. It's negative where the step releases energy. The surface after was relaxed from this path's end, and may not be in its lowest form.", "eV": {"r²SCAN+rVV10": -0.97, "CCSD(T) on a cluster": -0.91, "HSE06-D3(BJ)": -0.87, "rev-vdW-DF2": -0.88, "RPBE": -0.98, "ωB97M-V": -0.87}, "agreement": "The slab's 4 methods with dispersion agree on the sign, and span 0.10 eV, or 10% of r²SCAN+rVV10's value. RPBE, without dispersion, has the same sign as r²SCAN+rVV10.", "zero_point_term_to_add_eV": {"r²SCAN+rVV10": 0.01}}, {"quantity": "reaction energy before anything leaves", "definition": "The energy of the path's end less that of the reactants apart.", "eV": {"r²SCAN+rVV10": -1.16, "CCSD(T) on a cluster": -1.08, "HSE06-D3(BJ)": -1.07, "rev-vdW-DF2": -1.04, "RPBE": -0.84, "ωB97M-V": -1.05}, "agreement": "The slab's 4 methods with dispersion agree on the sign, and span 0.12 eV, or 10% of r²SCAN+rVV10's value. RPBE, without dispersion, has the same sign as r²SCAN+rVV10.", "zero_point_term_to_add_eV": {"r²SCAN+rVV10": 0.06}}, {"quantity": "desorption energy of what leaves", "definition": "The energy of the products apart less that of the path's end. It includes the surface's relaxation afterwards, and no barrier to it was searched for.", "eV": {"r²SCAN+rVV10": 0.19, "CCSD(T) on a cluster": 0.18, "HSE06-D3(BJ)": 0.19, "rev-vdW-DF2": 0.16, "RPBE": -0.13, "ωB97M-V": 0.18}, "agreement": "The slab's 4 methods with dispersion agree on the sign, and span 0.03 eV, or 16% of r²SCAN+rVV10's value. RPBE, without dispersion, has the opposite sign to r²SCAN+rVV10.", "zero_point_term_to_add_eV": {"r²SCAN+rVV10": -0.05}}], "rate_constants": {"about": "log₁₀ of rates in s⁻¹ over one saddle at one site, by harmonic transition-state theory. Each takes its method's energies, and r²SCAN+rVV10's quantum vibrations of the atoms that the zero-point terms cover, with those under 50 cm⁻¹ raised to that. The spread is that of the methods with dispersion. It isn't the whole error, since tunnelling, other paths, anharmonic motion and the other atoms' entropy are left out. None is given where a barrier is too low for the theory, or from a molecule that the method binds by under 3kT. They haven't been checked against measurements, and aren't rates of growth or etching.", "tables": [{"of": "From the gas over the saddle. It's for a free site and an ideal gas at 1 Torr, and holds while adsorbed molecules mostly desorb again. None is given where they would mostly fill the site.", "rates": [{"celsius": 100, "log10_per_second": {"r²SCAN+rVV10": -1.3, "CCSD(T) on a cluster": -6.0, "HSE06-D3(BJ)": -4.0, "rev-vdW-DF2": -3.4, "RPBE": -8.5, "ωB97M-V": -5.1}, "spread_in_decades": 4.7}, {"celsius": 200, "log10_per_second": {"r²SCAN+rVV10": -0.6, "CCSD(T) on a cluster": -4.3, "HSE06-D3(BJ)": -2.7, "rev-vdW-DF2": -2.3, "RPBE": -6.2, "ωB97M-V": -3.6}, "spread_in_decades": 3.7}, {"celsius": 300, "log10_per_second": {"r²SCAN+rVV10": -0.1, "CCSD(T) on a cluster": -3.2, "HSE06-D3(BJ)": -1.9, "rev-vdW-DF2": -1.5, "RPBE": -4.8, "ωB97M-V": -2.6}, "spread_in_decades": 3.1}, {"celsius": 400, "log10_per_second": {"r²SCAN+rVV10": 0.2, "CCSD(T) on a cluster": -2.4, "HSE06-D3(BJ)": -1.3, "rev-vdW-DF2": -0.9, "RPBE": -3.7, "ωB97M-V": -1.8}, "spread_in_decades": 2.6}]}, {"of": "From the adsorbed complex over the saddle. The molecule can desorb instead, so this doesn't rank gases by how readily they react.", "rates": [{"celsius": 100, "log10_per_second": {"r²SCAN+rVV10": 0.0, "CCSD(T) on a cluster": -3.5, "HSE06-D3(BJ)": -2.2, "rev-vdW-DF2": -0.6, "RPBE": -1.4, "ωB97M-V": -2.5}, "spread_in_decades": 3.5}, {"celsius": 200, "log10_per_second": {"r²SCAN+rVV10": 2.9, "CCSD(T) on a cluster": 0.1, "HSE06-D3(BJ)": 1.1, "rev-vdW-DF2": 2.4, "RPBE": 1.8, "ωB97M-V": 0.8}, "spread_in_decades": 2.8}, {"celsius": 300, "log10_per_second": {"r²SCAN+rVV10": 4.7, "CCSD(T) on a cluster": 2.4, "HSE06-D3(BJ)": 3.2, "rev-vdW-DF2": 4.3, "RPBE": 3.8, "ωB97M-V": 3.1}, "spread_in_decades": 2.3}, {"celsius": 400, "log10_per_second": {"r²SCAN+rVV10": 6.0, "CCSD(T) on a cluster": 4.1, "HSE06-D3(BJ)": 4.8, "rev-vdW-DF2": 5.7, "RPBE": 5.3, "ωB97M-V": 4.6}, "spread_in_decades": 1.9}]}, {"of": "Backwards from the path's end over the saddle. The molecule can desorb instead, so this doesn't rank gases by how readily they react.", "rates": [{"celsius": 100, "log10_per_second": {"r²SCAN+rVV10": -7.2, "CCSD(T) on a cluster": -10.9, "HSE06-D3(BJ)": -8.7, "rev-vdW-DF2": -7.7, "RPBE": null, "ωB97M-V": -9.6}, "spread_in_decades": 3.7}, {"celsius": 200, "log10_per_second": {"r²SCAN+rVV10": -3.4, "CCSD(T) on a cluster": -6.3, "HSE06-D3(BJ)": -4.5, "rev-vdW-DF2": null, "RPBE": null, "ωB97M-V": -5.2}}]}]}, "notes": ["A separate search over sites and conformers found no product of this equation alone that lies more than 0.05 eV below this path's."], "states": {"about": "All of these are r²SCAN+rVV10's, unless a key names another method. An atom's number is its place in the cell, and a bonded neighbour is any atom within about 1.3 times the sum of the covalent radii, which at a saddle can be a mere contact. Energies count from the surface before the step, with any arriving gas far away. An imaginary wavenumber is from DFT's curvature along a direction that the optimiser's model gave, so its size is a lower limit. Stiff vibrations are the harmonic ones above 1300 cm⁻¹, of the atoms around the reacting bonds alone. A slab's gap and edges are those of the whole thin slab at its k-points, surface states and underside included, so they aren't the material's own. Where a molecule has no bound empty level, its LUMO is a state of its box. The dipole is the whole cell's, and is positive where its positive end is on top.", "in_order": [{"state": "the surface before the step", "is": "a minimum", "lengths_Å": {"H109–C117": 2.9, "O105–H109": 0.98, "In112–C117": 2.14}, "bonded_neighbours_Å": {"O105": "H109 0.98, Si82 1.63", "H109": "O105 0.98", "In112": "O98 2.12, O104 2.43, C117 2.14, C113 2.14", "C117": "H120 1.09, H118 1.09, H119 1.09, In112 2.14"}, "bader_charges_e": {"O105": -1.47, "H109": 0.64, "In112": 1.44, "C117": -0.37}, "gap_eV": {"r²SCAN+rVV10": 5.18, "HSE06-D3(BJ)": 5.9}, "band_edges_from_the_vacuum_eV": {"r²SCAN+rVV10": {"highest_filled": -6.58, "lowest_empty": -1.4}, "HSE06-D3(BJ)": {"highest_filled": -7.12, "lowest_empty": -1.22}}, "dipole_e_Å": 0.18}, {"state": "the arriving gas", "is": "a molecule of H₂O", "lengths_Å": {"O121–H122": 0.96}, "stiff_vibrations_per_cm": [1642, 3811, 3913], "bonded_neighbours_Å": {"O121": "H122 0.96, H123 0.96", "H122": "O121 0.96"}, "bader_charges_e": {"O121": -1.13, "H122": 0.57}, "homo_lumo_gap_eV": {"r²SCAN+rVV10": 7.22, "HSE06-D3(BJ)": 7.97}}, {"state": "the adsorbed complex", "is": "a minimum off the path, the lowest that was found with the gas whole, which may lie at another site", "energy_eV": -0.81, "lengths_Å": {"O121–H122": 0.98, "O121–H108": 1.56, "H122–O97": 1.78}, "bonded_neighbours_Å": {"O97": "H101 0.96, Si73 1.64", "H108": "O104 1.01", "O121": "H123 0.96, H122 0.98", "H122": "O121 0.98"}, "bader_charges_e": {"O97": -1.45, "H108": 0.67, "O121": -1.21, "H122": 0.63, "sum over the atoms from the gas": 0.03}, "gap_eV": {"r²SCAN+rVV10": 5.18, "HSE06-D3(BJ)": 5.89}, "dipole_e_Å": 0.17}, {"state": "the path's start", "is": "a minimum", "energy_eV": -0.54, "lengths_Å": {"In112–O121": 2.64, "H122–O105": 1.87, "H109–C117": 2.17, "O121–H122": 0.97, "O105–H109": 0.96, "In112–C117": 2.16}}, {"state": "the saddle", "is": "a saddle", "energy_eV": 0.29, "lengths_Å": {"In112–O121": 2.3, "H122–O105": 1.59, "H109–C117": 1.34, "O121–H122": 1.0, "O105–H109": 1.31, "In112–C117": 2.36}, "angles_deg": {"H122–O121–In112": 95, "C117–In112–O121": 90, "O121–H122–O105": 158, "H109–O105–H122": 84, "O105–H109–C117": 163, "In112–C117–H109": 72}, "imaginary_wavenumber_per_cm": 1093, "bonded_neighbours_Å": {"O105": "Si82 1.59", "H109": "C117 1.34", "In112": "O98 2.03, O121 2.30, O104 2.57, C113 2.14, C117 2.36", "C117": "H120 1.09, H118 1.10, H119 1.10, H109 1.34, In112 2.36", "O121": "H123 0.97, H122 1.00, In112 2.30", "H122": "O121 1.00"}, "bader_charges_e": {"O105": -1.52, "H109": 0.43, "In112": 1.66, "C117": -0.46, "O121": -1.21, "H122": 0.65}, "gap_eV": {"r²SCAN+rVV10": 5.27, "HSE06-D3(BJ)": 6.08}, "dipole_e_Å": 0.26}, {"state": "the path's end", "is": "a minimum", "energy_eV": -1.16, "lengths_Å": {"In112–O121": 2.02, "H122–O105": 1.01, "H109–C117": 1.09, "O121–H122": 1.57, "O105–H109": 4.02, "In112–C117": 4.46}, "bonded_neighbours_Å": {"O105": "H122 1.01, Si82 1.60", "H109": "C117 1.09", "In112": "O98 2.02, O121 2.02, O104 2.36, C113 2.13", "C117": "H119 1.09, H109 1.09, H118 1.09, H120 1.09", "O121": "H123 0.96, In112 2.02", "H122": "O105 1.01"}, "bader_charges_e": {"O105": -1.52, "H109": 0.02, "In112": 1.68, "C117": 0.0, "O121": -1.23, "H122": 0.67}, "gap_eV": {"r²SCAN+rVV10": 5.51, "HSE06-D3(BJ)": 6.41}, "dipole_e_Å": 0.32}, {"state": "the surface after the step", "is": "a minimum", "lengths_Å": {"In112–O121": 2.02, "H122–O105": 1.0, "O121–H122": 1.59}, "stiff_vibrations_per_cm": [1454, 1458, 2986, 3052, 3146, 3151, 3671, 3868], "bonded_neighbours_Å": {"O105": "H122 1.00, Si82 1.60", "In112": "O98 2.01, O121 2.02, O104 2.34, C113 2.13", "O121": "H123 0.96, In112 2.02", "H122": "O105 1.00"}, "bader_charges_e": {"O105": -1.52, "In112": 1.68, "O121": -1.23, "H122": 0.67}, "gap_eV": {"r²SCAN+rVV10": 5.53, "HSE06-D3(BJ)": 6.4}, "band_edges_from_the_vacuum_eV": {"r²SCAN+rVV10": {"highest_filled": -7.02, "lowest_empty": -1.49}, "HSE06-D3(BJ)": {"highest_filled": -7.73, "lowest_empty": -1.33}}, "dipole_e_Å": 0.41}, {"state": "the leaving gas", "is": "a molecule of CH₄", "lengths_Å": {"H109–C117": 1.09}, "bonded_neighbours_Å": {"H109": "C117 1.09", "C117": "H120 1.09, H109 1.09, H118 1.09, H119 1.09"}, "bader_charges_e": {"H109": 0.0, "C117": 0.02}, "homo_lumo_gap_eV": {"r²SCAN+rVV10": 9.74, "HSE06-D3(BJ)": 10.18}}]}, "structures": {"about": "Positions in Å of the reacting groups and the atoms that hold them, with the vacuum along +z. The slab is periodic in its plane, so two bonded atoms may be printed a cell apart. The minima and saddles are r²SCAN+rVV10's.", "the path's start": "Si82 3.40 2.79 12.78; O98 3.41 -1.32 13.77; O104 6.77 -1.30 14.13; O105 3.19 2.23 14.30; H109 4.02 2.13 14.80; In112 4.57 -0.98 15.49; C113 4.53 -2.92 16.40; C117 5.47 0.94 15.89; H118 6.38 0.75 16.46; H119 5.78 1.45 14.97; H120 4.83 1.59 16.49; O121 2.12 0.00 15.62; H122 2.33 0.88 15.26; H123 2.15 -0.56 14.81", "the saddle": "Si82 3.34 2.73 12.81; O98 3.41 -1.37 13.84; O104 6.72 -1.17 14.14; O105 3.20 2.01 14.22; H109 4.32 1.59 14.75; In112 4.52 -0.64 15.36; C113 5.18 -1.85 16.99; C117 5.48 1.52 15.43; H118 6.39 0.91 15.47; H119 5.78 2.36 14.80; H120 5.28 1.90 16.43; O121 2.47 0.24 15.91; H122 2.53 1.01 15.27; H123 1.87 -0.38 15.48", "the path's end": "Si82 3.33 2.79 12.80; O98 3.36 -1.43 13.87; O104 6.80 -1.21 14.12; O105 2.93 2.16 14.23; H109 6.92 2.38 14.62; In112 4.77 -1.28 15.31; C113 5.33 -2.89 16.57; C117 7.50 2.23 15.54; H118 7.61 1.17 15.74; H119 8.49 2.66 15.41; H120 7.01 2.73 16.37; O121 4.55 0.71 15.60; H122 3.57 1.60 14.76; H123 5.28 1.17 16.01"}, "run_times": ["search for the lowest product with the learned potential PET-MAD and D3(BJ), 2 runs (123 to 125 atoms): 332 to 573 s each on 16 vCPUs (AMD EPYC, Intel Xeon).", "first guesses at the step's saddles with the learned potential PET-MAD and D3(BJ), 2 runs (123 to 125 atoms): 369 to 581 s each on 16 vCPUs (AMD EPYC, Intel Xeon).", "relaxations with a learned potential, and not DFT, 3 runs (118 to 123 atoms): 33 to 77 s each on one shared H100.", "checks of the proposed structures with the learned potential PET-MAD and D3(BJ), 3 runs (123 to 125 atoms): 36 to 186 s each on 8 vCPUs (Intel Xeon).", "r²SCAN+rVV10 relaxation in our DFT code, with the learned potential PET-MAD choosing the steps, 16 runs (112 to 123 atoms): 32 to 91 s each on 16 vCPUs (AMD EPYC).", "r²SCAN+rVV10 single point in our DFT code, with a search for lower electronic states, 19 runs (112 to 123 atoms): 43 to 88 s each on 16 vCPUs (AMD EPYC, Intel Xeon).", "r²SCAN+rVV10 relaxation of a molecule in our DFT code, with the learned potential PET-MAD choosing the steps, 4 runs (3 to 13 atoms): 12 to 35 s each on 8 vCPUs (AMD EPYC).", "r²SCAN+rVV10 single point of a molecule in our DFT code, with a search for lower electronic states, 4 runs (3 to 13 atoms): 15 to 25 s each on 8 vCPUs (AMD EPYC).", "search for the step's paths with the learned potential PET-MAD and D3(BJ) (123 atoms): 4,298 s on 16 vCPUs (AMD EPYC).", "searches for saddles and their ends with a learned potential, and not DFT, 3 runs (123 atoms): 25 to 197 s each on one shared H100.", "turning groups about their bonds, with no energies: 3 s on 4 vCPUs (AMD EPYC).", "r²SCAN+rVV10 search for saddles and their ends in our DFT code, with the learned potential PET-MAD choosing the steps (123 atoms): 1,322 s on 16 vCPUs (AMD EPYC).", "rev-vdW-DF2 single point of a molecule in our DFT code, with a search for lower electronic states, 2 runs (3 to 5 atoms): 11 to 19 s each on 8 vCPUs (AMD EPYC).", "RPBE single point of a molecule in our DFT code, with a search for lower electronic states, 2 runs (3 to 5 atoms): 6 to 10 s each on 8 vCPUs (AMD EPYC).", "HSE06-D3(BJ) single point of a molecule in our DFT code, with a search for lower electronic states, 2 runs (3 to 5 atoms): 12 to 17 s each on 8 vCPUs (AMD EPYC).", "ωB97M-V single point of a molecule in our DFT code, with a search for lower electronic states, 2 runs (3 to 5 atoms): 34 to 50 s each on 8 vCPUs (AMD EPYC).", "rev-vdW-DF2 single point in our DFT code, with a search for lower electronic states (120 atoms): 33 s on 16 vCPUs (AMD EPYC).", "RPBE single point in our DFT code, with a search for lower electronic states (120 atoms): 34 s on 16 vCPUs (AMD EPYC).", "HSE06-D3(BJ) single point in our DFT code, with a search for lower electronic states (120 atoms): 17 s on one H200.", "ωB97M-V single point in our DFT code, with a search for lower electronic states (120 atoms): 31 s on one H200.", "rev-vdW-DF2 single points on 4 structures in our DFT code, with a search for lower electronic states (123 atoms): 275 s on 16 vCPUs (AMD EPYC).", "RPBE single points on 4 structures in our DFT code, with a search for lower electronic states (123 atoms): 126 s on 16 vCPUs (AMD EPYC).", "HSE06-D3(BJ) single points on 4 structures in our DFT code, with a search for lower electronic states (123 atoms): 50 s on one H200.", "ωB97M-V single points on 4 structures in our DFT code, with a search for lower electronic states (123 atoms): 113 s on one H200.", "r²SCAN+rVV10 force constants by finite differences in our DFT code, 5 runs (118 to 123 atoms): 830 to 1,170 s each on 16 vCPUs (AMD EPYC).", "r²SCAN+rVV10 force constants by finite differences in our DFT code, 2 runs (3 to 5 atoms): 35 to 90 s each on 8 vCPUs (AMD EPYC).", "single points of a molecule or a capped cluster in HSE06-D3(BJ), ωB97M-V, r²SCAN+rVV10, in a triple-zeta basis, in our DFT code, 7 runs (3 to 26 atoms): 4 to 35 s each on 8 vCPUs (AMD EPYC).", "CCSD(T) of a molecule or a capped cluster in a triple-zeta basis, with MP2 in a quadruple-zeta one, in our DFT code, 2 runs (21 to 23 atoms): 122 to 166 s each on 16 vCPUs (AMD EPYC).", "CCSD(T) of a molecule or a capped cluster in a triple-zeta basis, with MP2 in a quadruple-zeta one, in our DFT code, 2 runs (3 to 5 atoms): 4 to 5 s each on 8 vCPUs (AMD EPYC).", "CCSD(T) of a molecule or a capped cluster in a triple-zeta basis, with MP2 in a quadruple-zeta one, in our DFT code, 3 runs (26 atoms): 94 to 130 s each on 32 vCPUs (AMD EPYC)."]}